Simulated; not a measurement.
{"formula": "CaSi2B2O8", "space_group": "Pnma", "property": "shifts of the vibrations at Γ with pressure", "method": {"name": "harmonic modes at Γ, from force constants by perturbation theory in r²SCAN, in cells with 2% less and more volume, with the shape and atoms relaxed", "program": "The DFT code, with our own scripts for the modes and their slopes", "known_error": "In our tests on 14 insulators without moments, half of 62 measured slopes, all under 10 cm⁻¹ per GPa, were met within 0.4, and nine in ten within 1.1."}, "notes": ["A Grüneisen parameter is −d ln ν/d ln V, and a slope is that times the frequency over the bulk modulus, both at zero pressure and 0 K.", "In our tests, two codes' Grüneisen parameters differed by up to 0.15 for lines above 170 cm⁻¹, and mostly by up to 0.4 for those from 90 to 150, and none under 90 was compared. For a line near 90 cm⁻¹ that pressure softens fast, they were −5.9 and −4.4.", "Polar modes are taken at their transverse frequencies.", "The remaining notes are on the crystal's structure and ground state.", "The gap in r²SCAN is typically 20 to 30% too narrow, by our tests."], "structure": {"cell": {"a": 8.038, "b": 7.734, "c": 8.773}, "sites": [["Ca", "4c", 0.1146, 0.25, 0.0769], ["Si", "8d", 0.0531, 0.0556, 0.6925], ["B", "8d", 0.2418, 0.0794, 0.4195], ["O", "4c", 0.3168, 0.25, 0.4288], ["O", "4c", 0.4859, 0.25, 0.8366], ["O", "8d", 0.1009, 0.0786, 0.3142], ["O", "8d", 0.126, 0.0423, 0.865], ["O", "8d", 0.1935, 0.0035, 0.5681]], "relaxed_in": "r²SCAN", "starting_structure": "a measured one from the Crystallography Open Database"}, "values": {"highest_mode_slope_cm-1_per_GPa": 5.7, "highest_mode_gruneisen_parameter": 0.53, "least_gruneisen_parameter_of_modes_from_50_cm-1": -1.5, "modes": [{"frequency_cm-1": 101, "symmetry": "B2u", "allowed_in": "infrared", "gruneisen_parameter": 0.6, "slope_cm-1_per_GPa": 0.6, "kinetic_energy_and_motion": "O 72%, Si 16%"}, {"frequency_cm-1": 113, "symmetry": "B1g", "allowed_in": "Raman", "gruneisen_parameter": -1.5, "slope_cm-1_per_GPa": -1.6, "kinetic_energy_and_motion": "O 83%"}, {"frequency_cm-1": 124, "symmetry": "Ag", "allowed_in": "Raman", "gruneisen_parameter": -1.2, "slope_cm-1_per_GPa": -1.3, "kinetic_energy_and_motion": "O 73%, Ca 21%"}, {"frequency_cm-1": 127, "symmetry": "Ag", "allowed_in": "Raman", "gruneisen_parameter": -0.1, "slope_cm-1_per_GPa": -0.1, "kinetic_energy_and_motion": "O 60%, Ca 33%"}, {"frequency_cm-1": 132, "symmetry": "B3u", "allowed_in": "infrared", "gruneisen_parameter": 0.8, "slope_cm-1_per_GPa": 0.9, "kinetic_energy_and_motion": "O 84%"}, {"frequency_cm-1": 138, "symmetry": "B2g", "allowed_in": "Raman", "gruneisen_parameter": -0.8, "slope_cm-1_per_GPa": -1.0, "kinetic_energy_and_motion": "O 59%, Ca 36%"}, {"frequency_cm-1": 149, "symmetry": "B3g", "allowed_in": "Raman", "gruneisen_parameter": 1.4, "slope_cm-1_per_GPa": 1.9, "kinetic_energy_and_motion": "Ca 67%, O 24%"}, {"frequency_cm-1": 149, "symmetry": "B1u", "allowed_in": "infrared", "gruneisen_parameter": 1.0, "slope_cm-1_per_GPa": 1.4, "kinetic_energy_and_motion": "O 62%, Ca 31%"}, {"frequency_cm-1": 159, "symmetry": "Au", "allowed_in": "neither Raman nor infrared", "gruneisen_parameter": 1.3, "slope_cm-1_per_GPa": 2.0, "kinetic_energy_and_motion": "O 66%, Si 25%"}, {"frequency_cm-1": 164, "symmetry": "B1u", "allowed_in": "infrared", "gruneisen_parameter": 0.1, "slope_cm-1_per_GPa": 0.1, "kinetic_energy_and_motion": "O 59%, Ca 28%"}, {"frequency_cm-1": 165, "symmetry": "Au", "allowed_in": "neither Raman nor infrared", "gruneisen_parameter": 2.7, "slope_cm-1_per_GPa": 4.0, "kinetic_energy_and_motion": "Ca 78%, O 15%"}, {"frequency_cm-1": 165, "symmetry": "Ag", "allowed_in": "Raman", "gruneisen_parameter": 0.8, "slope_cm-1_per_GPa": 1.1, "kinetic_energy_and_motion": "O 51%, Ca 24%, Si 19%"}, {"frequency_cm-1": 167, "symmetry": "B2g", "allowed_in": "Raman", "gruneisen_parameter": 0.0, "slope_cm-1_per_GPa": 0.1, "kinetic_energy_and_motion": "O 56%, Ca 26%, Si 17%"}, {"frequency_cm-1": 181, "symmetry": "Ag", "allowed_in": "Raman", "gruneisen_parameter": 2.72, "slope_cm-1_per_GPa": 4.5, "kinetic_energy_and_motion": "Ca 56%, O 38%"}, {"frequency_cm-1": 181, "symmetry": "B1g", "allowed_in": "Raman", "gruneisen_parameter": 1.94, "slope_cm-1_per_GPa": 3.2, "kinetic_energy_and_motion": "Ca 38%, O 37%, Si 24%"}, {"frequency_cm-1": 186, "symmetry": "B2g", "allowed_in": "Raman", "gruneisen_parameter": 2.89, "slope_cm-1_per_GPa": 4.9, "kinetic_energy_and_motion": "Ca 76%, O 23%"}, {"frequency_cm-1": 189, "symmetry": "B3u", "allowed_in": "infrared", "gruneisen_parameter": 2.18, "slope_cm-1_per_GPa": 3.8, "kinetic_energy_and_motion": "Ca 84%"}, {"frequency_cm-1": 189, "symmetry": "Au", "allowed_in": "neither Raman nor infrared", "gruneisen_parameter": 1.46, "slope_cm-1_per_GPa": 2.5, "kinetic_energy_and_motion": "O 54%, Si 22%, Ca 16%"}, {"frequency_cm-1": 192, "symmetry": "B1g", "allowed_in": "Raman", "gruneisen_parameter": 0.86, "slope_cm-1_per_GPa": 1.5, "kinetic_energy_and_motion": "O 60%, Ca 23%"}, {"frequency_cm-1": 194, "symmetry": "B2u", "allowed_in": "infrared", "gruneisen_parameter": 4.17, "slope_cm-1_per_GPa": 7.4, "kinetic_energy_and_motion": "Ca 77%"}, {"frequency_cm-1": 201, "symmetry": "B1u", "allowed_in": "infrared", "gruneisen_parameter": 2.41, "slope_cm-1_per_GPa": 4.4, "kinetic_energy_and_motion": "Ca 72%, O 22%"}, {"frequency_cm-1": 203, "symmetry": "B2g", "allowed_in": "Raman", "gruneisen_parameter": 2.09, "slope_cm-1_per_GPa": 3.9, "kinetic_energy_and_motion": "Ca 50%, O 37%"}, {"frequency_cm-1": 205, "symmetry": "B3g", "allowed_in": "Raman", "gruneisen_parameter": 1.24, "slope_cm-1_per_GPa": 2.3, "kinetic_energy_and_motion": "O 62%, Si 22%"}, {"frequency_cm-1": 206, "symmetry": "Ag", "allowed_in": "Raman", "gruneisen_parameter": 2.07, "slope_cm-1_per_GPa": 3.9, "kinetic_energy_and_motion": "Ca 53%, O 42%"}, {"frequency_cm-1": 208, "symmetry": "B3u", "allowed_in": "infrared", "gruneisen_parameter": 2.02, "slope_cm-1_per_GPa": 3.9, "kinetic_energy_and_motion": "Ca 77%, O 17%"}, {"frequency_cm-1": 215, "symmetry": "Au", "allowed_in": "neither Raman nor infrared", "gruneisen_parameter": -0.12, "slope_cm-1_per_GPa": -0.2, "kinetic_energy_and_motion": "O 85%"}, {"frequency_cm-1": 223, "symmetry": "B3g", "allowed_in": "Raman", "gruneisen_parameter": 0.35, "slope_cm-1_per_GPa": 0.7, "kinetic_energy_and_motion": "O 86%"}, {"frequency_cm-1": 228, "symmetry": "B1g", "allowed_in": "Raman", "gruneisen_parameter": 0.85, "slope_cm-1_per_GPa": 1.8, "kinetic_energy_and_motion": "O 64%, Ca 19%"}, {"frequency_cm-1": 232, "symmetry": "B1u", "allowed_in": "infrared", "gruneisen_parameter": 1.93, "slope_cm-1_per_GPa": 4.1, "kinetic_energy_and_motion": "O 46%, Ca 44%"}, {"frequency_cm-1": 246, "symmetry": "Ag", "allowed_in": "Raman", "gruneisen_parameter": 1.06, "slope_cm-1_per_GPa": 2.4, "kinetic_energy_and_motion": "O 60%, Si 28%"}, {"frequency_cm-1": 258, "symmetry": "B2g", "allowed_in": "Raman", "gruneisen_parameter": 0.85, "slope_cm-1_per_GPa": 2.0, "kinetic_energy_and_motion": "O 83%"}, {"frequency_cm-1": 261, "symmetry": "B3u", "allowed_in": "infrared", "gruneisen_parameter": 0.61, "slope_cm-1_per_GPa": 1.4, "kinetic_energy_and_motion": "O 82%"}, {"frequency_cm-1": 266, "symmetry": "B3g", "allowed_in": "Raman", "gruneisen_parameter": 1.59, "slope_cm-1_per_GPa": 3.9, "kinetic_energy_and_motion": "O 67%, Ca 16%"}, {"frequency_cm-1": 279, "symmetry": "B2g", "allowed_in": "Raman", "gruneisen_parameter": 0.46, "slope_cm-1_per_GPa": 1.2, "kinetic_energy_and_motion": "O 85%"}, {"frequency_cm-1": 279, "symmetry": "B1u", "allowed_in": "infrared", "gruneisen_parameter": 0.46, "slope_cm-1_per_GPa": 1.2, "kinetic_energy_and_motion": "O 94%"}, {"frequency_cm-1": 281, "symmetry": "B3u", "allowed_in": "infrared", "gruneisen_parameter": 0.78, "slope_cm-1_per_GPa": 2.0, "kinetic_energy_and_motion": "O 81%, Si 16%"}, {"frequency_cm-1": 289, "symmetry": "Au", "allowed_in": "neither Raman nor infrared", "gruneisen_parameter": 0.63, "slope_cm-1_per_GPa": 1.7, "kinetic_energy_and_motion": "O 72%, Si 17%"}, {"frequency_cm-1": 296, "symmetry": "B1g", "allowed_in": "Raman", "gruneisen_parameter": 0.63, "slope_cm-1_per_GPa": 1.7, "kinetic_energy_and_motion": "O 67%, Si 19%"}, {"frequency_cm-1": 302, "symmetry": "B2u", "allowed_in": "infrared", "gruneisen_parameter": 0.26, "slope_cm-1_per_GPa": 0.7, "kinetic_energy_and_motion": "O 91%"}, {"frequency_cm-1": 305, "symmetry": "B3g", "allowed_in": "Raman", "gruneisen_parameter": 0.21, "slope_cm-1_per_GPa": 0.6, "kinetic_energy_and_motion": "O 65%, Si 30%"}, {"frequency_cm-1": 310, "symmetry": "B3u", "allowed_in": "infrared", "gruneisen_parameter": 0.53, "slope_cm-1_per_GPa": 1.5, "kinetic_energy_and_motion": "O 93%"}, {"frequency_cm-1": 313, "symmetry": "Ag", "allowed_in": "Raman", "gruneisen_parameter": 0.92, "slope_cm-1_per_GPa": 2.6, "kinetic_energy_and_motion": "O 87%"}, {"frequency_cm-1": 325, "symmetry": "B1u", "allowed_in": "infrared", "gruneisen_parameter": 0.85, "slope_cm-1_per_GPa": 2.5, "kinetic_energy_and_motion": "O 81%"}, {"frequency_cm-1": 325, "symmetry": "Au", "allowed_in": "neither Raman nor infrared", "gruneisen_parameter": 0.17, "slope_cm-1_per_GPa": 0.5, "kinetic_energy_and_motion": "O 71%, Si 27%"}, {"frequency_cm-1": 328, "symmetry": "B2g", "allowed_in": "Raman", "gruneisen_parameter": 0.66, "slope_cm-1_per_GPa": 2.0, "kinetic_energy_and_motion": "O 79%, B 16%"}, {"frequency_cm-1": 329, "symmetry": "B1g", "allowed_in": "Raman", "gruneisen_parameter": 0.9, "slope_cm-1_per_GPa": 2.7, "kinetic_energy_and_motion": "O 45%, Si 38%"}, {"frequency_cm-1": 332, "symmetry": "B2u", "allowed_in": "infrared", "gruneisen_parameter": 0.47, "slope_cm-1_per_GPa": 1.4, "kinetic_energy_and_motion": "O 88%"}, {"frequency_cm-1": 334, "symmetry": "B2g", "allowed_in": "Raman", "gruneisen_parameter": 0.98, "slope_cm-1_per_GPa": 3.0, "kinetic_energy_and_motion": "O 84%"}, {"frequency_cm-1": 347, "symmetry": "Ag", "allowed_in": "Raman", "gruneisen_parameter": 0.66, "slope_cm-1_per_GPa": 2.1, "kinetic_energy_and_motion": "O 79%"}, {"frequency_cm-1": 352, "symmetry": "B1u", "allowed_in": "infrared", "gruneisen_parameter": 0.24, "slope_cm-1_per_GPa": 0.8, "kinetic_energy_and_motion": "O 83%"}, {"frequency_cm-1": 358, "symmetry": "B3g", "allowed_in": "Raman", "gruneisen_parameter": 0.19, "slope_cm-1_per_GPa": 0.6, "kinetic_energy_and_motion": "O 49%, Si 36%"}, {"frequency_cm-1": 377, "symmetry": "B2u", "allowed_in": "infrared", "gruneisen_parameter": 0.09, "slope_cm-1_per_GPa": 0.3, "kinetic_energy_and_motion": "O 60%, Si 33%"}, {"frequency_cm-1": 385, "symmetry": "B3u", "allowed_in": "infrared", "gruneisen_parameter": 0.65, "slope_cm-1_per_GPa": 2.3, "kinetic_energy_and_motion": "O 79%"}, {"frequency_cm-1": 388, "symmetry": "B1u", "allowed_in": "infrared", "gruneisen_parameter": 0.5, "slope_cm-1_per_GPa": 1.8, "kinetic_energy_and_motion": "O 85%"}, {"frequency_cm-1": 393, "symmetry": "B3g", "allowed_in": "Raman", "gruneisen_parameter": 0.29, "slope_cm-1_per_GPa": 1.0, "kinetic_energy_and_motion": "O 72%, Si 24%"}, {"frequency_cm-1": 407, "symmetry": "B2g", "allowed_in": "Raman", "gruneisen_parameter": 0.46, "slope_cm-1_per_GPa": 1.7, "kinetic_energy_and_motion": "O 80%, Si 19%"}, {"frequency_cm-1": 411, "symmetry": "B3u", "allowed_in": "infrared", "gruneisen_parameter": 0.36, "slope_cm-1_per_GPa": 1.4, "kinetic_energy_and_motion": "O 94%"}, {"frequency_cm-1": 414, "symmetry": "B2u", "allowed_in": "infrared", "gruneisen_parameter": 0.15, "slope_cm-1_per_GPa": 0.6, "kinetic_energy_and_motion": "O 45%, Si 37%, B 18%"}, {"frequency_cm-1": 423, "symmetry": "Ag", "allowed_in": "Raman", "gruneisen_parameter": 0.92, "slope_cm-1_per_GPa": 3.6, "kinetic_energy_and_motion": "O 77%, Si 17%"}, {"frequency_cm-1": 426, "symmetry": "Au", "allowed_in": "neither Raman nor infrared", "gruneisen_parameter": 0.06, "slope_cm-1_per_GPa": 0.2, "kinetic_energy_and_motion": "O 51%, Si 43%"}, {"frequency_cm-1": 427, "symmetry": "B1g", "allowed_in": "Raman", "gruneisen_parameter": 0.21, "slope_cm-1_per_GPa": 0.8, "kinetic_energy_and_motion": "O 52%, Si 45%"}, {"frequency_cm-1": 429, "symmetry": "Au", "allowed_in": "neither Raman nor infrared", "gruneisen_parameter": 0.26, "slope_cm-1_per_GPa": 1.0, "kinetic_energy_and_motion": "O 74%, Si 18%"}, {"frequency_cm-1": 430, "symmetry": "B1u", "allowed_in": "infrared", "gruneisen_parameter": 0.6, "slope_cm-1_per_GPa": 2.4, "kinetic_energy_and_motion": "O 82%"}, {"frequency_cm-1": 439, "symmetry": "Ag", "allowed_in": "Raman", "gruneisen_parameter": 0.57, "slope_cm-1_per_GPa": 2.3, "kinetic_energy_and_motion": "O 87%"}, {"frequency_cm-1": 451, "symmetry": "B2u", "allowed_in": "infrared", "gruneisen_parameter": 0.41, "slope_cm-1_per_GPa": 1.7, "kinetic_energy_and_motion": "O 60%, Si 38%"}, {"frequency_cm-1": 454, "symmetry": "B3u", "allowed_in": "infrared", "gruneisen_parameter": 1.11, "slope_cm-1_per_GPa": 4.6, "kinetic_energy_and_motion": "O 84%"}, {"frequency_cm-1": 457, "symmetry": "B1g", "allowed_in": "Raman", "gruneisen_parameter": 0.18, "slope_cm-1_per_GPa": 0.8, "kinetic_energy_and_motion": "O 73%, Si 21%"}, {"frequency_cm-1": 459, "symmetry": "B2g", "allowed_in": "Raman", "gruneisen_parameter": 0.75, "slope_cm-1_per_GPa": 3.2, "kinetic_energy_and_motion": "O 83%"}, {"frequency_cm-1": 464, "symmetry": "B3g", "allowed_in": "Raman", "gruneisen_parameter": 0.45, "slope_cm-1_per_GPa": 1.9, "kinetic_energy_and_motion": "O 63%, Si 29%"}, {"frequency_cm-1": 474, "symmetry": "B1u", "allowed_in": "infrared", "gruneisen_parameter": 0.74, "slope_cm-1_per_GPa": 3.2, "kinetic_energy_and_motion": "O 87%"}, {"frequency_cm-1": 479, "symmetry": "Ag", "allowed_in": "Raman", "gruneisen_parameter": 0.38, "slope_cm-1_per_GPa": 1.7, "kinetic_energy_and_motion": "O 94%"}, {"frequency_cm-1": 485, "symmetry": "B3u", "allowed_in": "infrared", "gruneisen_parameter": 0.57, "slope_cm-1_per_GPa": 2.6, "kinetic_energy_and_motion": "O 69%, Si 23%"}, {"frequency_cm-1": 515, "symmetry": "B2g", "allowed_in": "Raman", "gruneisen_parameter": 0.36, "slope_cm-1_per_GPa": 1.7, "kinetic_energy_and_motion": "O 76%, Si 19%"}, {"frequency_cm-1": 520, "symmetry": "B3u", "allowed_in": "infrared", "gruneisen_parameter": 0.58, "slope_cm-1_per_GPa": 2.8, "kinetic_energy_and_motion": "O 86%"}, {"frequency_cm-1": 526, "symmetry": "B2u", "allowed_in": "infrared", "gruneisen_parameter": 0.56, "slope_cm-1_per_GPa": 2.7, "kinetic_energy_and_motion": "O 89%"}, {"frequency_cm-1": 545, "symmetry": "B2g", "allowed_in": "Raman", "gruneisen_parameter": 0.98, "slope_cm-1_per_GPa": 4.9, "kinetic_energy_and_motion": "O 80%"}, {"frequency_cm-1": 554, "symmetry": "B3g", "allowed_in": "Raman", "gruneisen_parameter": 0.36, "slope_cm-1_per_GPa": 1.9, "kinetic_energy_and_motion": "O 74%, Si 17%"}, {"frequency_cm-1": 558, "symmetry": "B1u", "allowed_in": "infrared", "gruneisen_parameter": 0.57, "slope_cm-1_per_GPa": 2.9, "kinetic_energy_and_motion": "O 80%, Si 20%"}, {"frequency_cm-1": 561, "symmetry": "Ag", "allowed_in": "Raman", "gruneisen_parameter": 0.55, "slope_cm-1_per_GPa": 2.8, "kinetic_energy_and_motion": "O 72%, Si 27%"}, {"frequency_cm-1": 570, "symmetry": "B1g", "allowed_in": "Raman", "gruneisen_parameter": 0.45, "slope_cm-1_per_GPa": 2.3, "kinetic_energy_and_motion": "O 85%"}, {"frequency_cm-1": 580, "symmetry": "B2g", "allowed_in": "Raman", "gruneisen_parameter": 0.68, "slope_cm-1_per_GPa": 3.6, "kinetic_energy_and_motion": "O 80%, Si 18%"}, {"frequency_cm-1": 585, "symmetry": "Au", "allowed_in": "neither Raman nor infrared", "gruneisen_parameter": 0.57, "slope_cm-1_per_GPa": 3.1, "kinetic_energy_and_motion": "O 85%"}, {"frequency_cm-1": 602, "symmetry": "Au", "allowed_in": "neither Raman nor infrared", "gruneisen_parameter": 0.43, "slope_cm-1_per_GPa": 2.4, "kinetic_energy_and_motion": "O 83%"}, {"frequency_cm-1": 609, "symmetry": "Ag", "allowed_in": "Raman", "gruneisen_parameter": 0.82, "slope_cm-1_per_GPa": 4.6, "kinetic_energy_and_motion": "O 86%"}, {"frequency_cm-1": 613, "symmetry": "B2u", "allowed_in": "infrared", "gruneisen_parameter": 0.32, "slope_cm-1_per_GPa": 1.8, "kinetic_energy_and_motion": "O 76%"}, {"frequency_cm-1": 615, "symmetry": "B3u", "allowed_in": "infrared", "gruneisen_parameter": 0.64, "slope_cm-1_per_GPa": 3.6, "kinetic_energy_and_motion": "O 77%, Si 19%"}, {"frequency_cm-1": 618, "symmetry": "B1u", "allowed_in": "infrared", "gruneisen_parameter": 0.67, "slope_cm-1_per_GPa": 3.8, "kinetic_energy_and_motion": "O 87%"}, {"frequency_cm-1": 624, "symmetry": "B3g", "allowed_in": "Raman", "gruneisen_parameter": 0.57, "slope_cm-1_per_GPa": 3.3, "kinetic_energy_and_motion": "O 88%"}, {"frequency_cm-1": 627, "symmetry": "B1g", "allowed_in": "Raman", "gruneisen_parameter": 0.61, "slope_cm-1_per_GPa": 3.5, "kinetic_energy_and_motion": "O 84%"}, {"frequency_cm-1": 628, "symmetry": "Ag", "allowed_in": "Raman", "gruneisen_parameter": 0.74, "slope_cm-1_per_GPa": 4.2, "kinetic_energy_and_motion": "O 87%"}, {"frequency_cm-1": 636, "symmetry": "B2g", "allowed_in": "Raman", "gruneisen_parameter": 0.54, "slope_cm-1_per_GPa": 3.2, "kinetic_energy_and_motion": "O 77%, Si 19%"}, {"frequency_cm-1": 651, "symmetry": "B3u", "allowed_in": "infrared", "gruneisen_parameter": 0.69, "slope_cm-1_per_GPa": 4.1, "kinetic_energy_and_motion": "O 80%, Si 18%"}, {"frequency_cm-1": 664, "symmetry": "B1u", "allowed_in": "infrared", "gruneisen_parameter": 0.76, "slope_cm-1_per_GPa": 4.6, "kinetic_energy_and_motion": "O 83%, Si 16%"}, {"frequency_cm-1": 674, "symmetry": "B1g", "allowed_in": "Raman", "gruneisen_parameter": 0.37, "slope_cm-1_per_GPa": 2.3, "kinetic_energy_and_motion": "O 63%, B 32%"}, {"frequency_cm-1": 696, "symmetry": "B2u", "allowed_in": "infrared", "gruneisen_parameter": 0.55, "slope_cm-1_per_GPa": 3.5, "kinetic_energy_and_motion": "O 58%, B 28%"}, {"frequency_cm-1": 702, "symmetry": "B3u", "allowed_in": "infrared", "gruneisen_parameter": 0.36, "slope_cm-1_per_GPa": 2.3, "kinetic_energy_and_motion": "O 56%, Si 31%"}, {"frequency_cm-1": 716, "symmetry": "B3g", "allowed_in": "Raman", "gruneisen_parameter": 0.32, "slope_cm-1_per_GPa": 2.1, "kinetic_energy_and_motion": "O 56%, B 29%"}, {"frequency_cm-1": 727, "symmetry": "Au", "allowed_in": "neither Raman nor infrared", "gruneisen_parameter": 0.42, "slope_cm-1_per_GPa": 2.8, "kinetic_energy_and_motion": "O 56%, B 29%"}, {"frequency_cm-1": 750, "symmetry": "B2g", "allowed_in": "Raman", "gruneisen_parameter": 0.56, "slope_cm-1_per_GPa": 3.9, "kinetic_energy_and_motion": "O 66%, Si 29%"}, {"frequency_cm-1": 750, "symmetry": "B1u", "allowed_in": "infrared", "gruneisen_parameter": 0.46, "slope_cm-1_per_GPa": 3.2, "kinetic_energy_and_motion": "Si 46%, O 44%"}, {"frequency_cm-1": 773, "symmetry": "Ag", "allowed_in": "Raman", "gruneisen_parameter": 0.49, "slope_cm-1_per_GPa": 3.5, "kinetic_energy_and_motion": "Si 52%, O 42%"}, {"frequency_cm-1": 778, "symmetry": "B3g", "allowed_in": "Raman", "gruneisen_parameter": 0.49, "slope_cm-1_per_GPa": 3.5, "kinetic_energy_and_motion": "B 52%, O 39%"}, {"frequency_cm-1": 816, "symmetry": "B2u", "allowed_in": "infrared", "gruneisen_parameter": 0.3, "slope_cm-1_per_GPa": 2.3, "kinetic_energy_and_motion": "O 42%, B 40%, Si 18%"}, {"frequency_cm-1": 862, "symmetry": "Au", "allowed_in": "neither Raman nor infrared", "gruneisen_parameter": 0.48, "slope_cm-1_per_GPa": 3.8, "kinetic_energy_and_motion": "B 52%, O 38%"}, {"frequency_cm-1": 866, "symmetry": "Au", "allowed_in": "neither Raman nor infrared", "gruneisen_parameter": 0.48, "slope_cm-1_per_GPa": 3.8, "kinetic_energy_and_motion": "B 76%; stretches B–O"}, {"frequency_cm-1": 868, "symmetry": "B3u", "allowed_in": "infrared", "gruneisen_parameter": 0.5, "slope_cm-1_per_GPa": 4.0, "kinetic_energy_and_motion": "B 40%, Si 38%, O 22%"}, {"frequency_cm-1": 871, "symmetry": "B2u", "allowed_in": "infrared", "gruneisen_parameter": 0.53, "slope_cm-1_per_GPa": 4.2, "kinetic_energy_and_motion": "B 72%, O 25%; stretches B–O"}, {"frequency_cm-1": 876, "symmetry": "B1g", "allowed_in": "Raman", "gruneisen_parameter": 0.49, "slope_cm-1_per_GPa": 3.9, "kinetic_energy_and_motion": "B 74%, O 25%; stretches B–O"}, {"frequency_cm-1": 877, "symmetry": "B2g", "allowed_in": "Raman", "gruneisen_parameter": 0.53, "slope_cm-1_per_GPa": 4.3, "kinetic_energy_and_motion": "Si 43%, B 30%, O 27%"}, {"frequency_cm-1": 886, "symmetry": "B1u", "allowed_in": "infrared", "gruneisen_parameter": 0.51, "slope_cm-1_per_GPa": 4.2, "kinetic_energy_and_motion": "B 72%, Si 19%; stretches B–O"}, {"frequency_cm-1": 898, "symmetry": "B1g", "allowed_in": "Raman", "gruneisen_parameter": 0.55, "slope_cm-1_per_GPa": 4.5, "kinetic_energy_and_motion": "B 69%, Si 16%, O 15%; stretches B–O"}, {"frequency_cm-1": 905, "symmetry": "Ag", "allowed_in": "Raman", "gruneisen_parameter": 0.56, "slope_cm-1_per_GPa": 4.6, "kinetic_energy_and_motion": "B 60%, O 37%; stretches B–O"}, {"frequency_cm-1": 915, "symmetry": "Au", "allowed_in": "neither Raman nor infrared", "gruneisen_parameter": 0.61, "slope_cm-1_per_GPa": 5.1, "kinetic_energy_and_motion": "O 66%, Si 28%"}, {"frequency_cm-1": 917, "symmetry": "Ag", "allowed_in": "Raman", "gruneisen_parameter": 0.56, "slope_cm-1_per_GPa": 4.8, "kinetic_energy_and_motion": "B 39%, O 34%, Si 27%; stretches B–O"}, {"frequency_cm-1": 921, "symmetry": "B1u", "allowed_in": "infrared", "gruneisen_parameter": 0.6, "slope_cm-1_per_GPa": 5.0, "kinetic_energy_and_motion": "O 66%, Si 24%"}, {"frequency_cm-1": 927, "symmetry": "B3g", "allowed_in": "Raman", "gruneisen_parameter": 0.68, "slope_cm-1_per_GPa": 5.8, "kinetic_energy_and_motion": "O 61%, B 24%, Si 16%; stretches B–O"}, {"frequency_cm-1": 931, "symmetry": "B1g", "allowed_in": "Raman", "gruneisen_parameter": 0.6, "slope_cm-1_per_GPa": 5.2, "kinetic_energy_and_motion": "O 50%, Si 36%"}, {"frequency_cm-1": 933, "symmetry": "B3u", "allowed_in": "infrared", "gruneisen_parameter": 0.66, "slope_cm-1_per_GPa": 5.6, "kinetic_energy_and_motion": "O 53%, B 35%; stretches B–O"}, {"frequency_cm-1": 946, "symmetry": "B3g", "allowed_in": "Raman", "gruneisen_parameter": 0.69, "slope_cm-1_per_GPa": 6.0, "kinetic_energy_and_motion": "B 69%, O 30%; stretches B–O"}, {"frequency_cm-1": 949, "symmetry": "B2u", "allowed_in": "infrared", "gruneisen_parameter": 0.61, "slope_cm-1_per_GPa": 5.3, "kinetic_energy_and_motion": "O 65%, Si 28%"}, {"frequency_cm-1": 949, "symmetry": "Ag", "allowed_in": "Raman", "gruneisen_parameter": 0.66, "slope_cm-1_per_GPa": 5.8, "kinetic_energy_and_motion": "B 43%, O 39%, Si 17%; stretches B–O"}, {"frequency_cm-1": 954, "symmetry": "B2g", "allowed_in": "Raman", "gruneisen_parameter": 0.77, "slope_cm-1_per_GPa": 6.7, "kinetic_energy_and_motion": "O 52%, B 43%; stretches B–O"}, {"frequency_cm-1": 959, "symmetry": "Au", "allowed_in": "neither Raman nor infrared", "gruneisen_parameter": 0.77, "slope_cm-1_per_GPa": 6.8, "kinetic_energy_and_motion": "O 59%, B 31%; stretches B–O"}, {"frequency_cm-1": 961, "symmetry": "B2u", "allowed_in": "infrared", "gruneisen_parameter": 0.79, "slope_cm-1_per_GPa": 7.0, "kinetic_energy_and_motion": "O 59%, B 36%; stretches B–O"}, {"frequency_cm-1": 966, "symmetry": "B1u", "allowed_in": "infrared", "gruneisen_parameter": 0.49, "slope_cm-1_per_GPa": 4.4, "kinetic_energy_and_motion": "O 38%, B 35%, Si 27%"}, {"frequency_cm-1": 974, "symmetry": "B3g", "allowed_in": "Raman", "gruneisen_parameter": 0.59, "slope_cm-1_per_GPa": 5.2, "kinetic_energy_and_motion": "O 53%, B 24%, Si 23%; stretches B–O"}, {"frequency_cm-1": 974, "symmetry": "Ag", "allowed_in": "Raman", "gruneisen_parameter": 0.52, "slope_cm-1_per_GPa": 4.6, "kinetic_energy_and_motion": "B 45%, O 42%"}, {"frequency_cm-1": 977, "symmetry": "B1g", "allowed_in": "Raman", "gruneisen_parameter": 0.65, "slope_cm-1_per_GPa": 5.8, "kinetic_energy_and_motion": "O 72%, Si 26%"}, {"frequency_cm-1": 985, "symmetry": "B3u", "allowed_in": "infrared", "gruneisen_parameter": 0.61, "slope_cm-1_per_GPa": 5.5, "kinetic_energy_and_motion": "B 49%, O 30%, Si 21%"}, {"frequency_cm-1": 990, "symmetry": "B2g", "allowed_in": "Raman", "gruneisen_parameter": 0.52, "slope_cm-1_per_GPa": 4.7, "kinetic_energy_and_motion": "B 65%, O 24%; stretches B–O"}, {"frequency_cm-1": 1000, "symmetry": "B1g", "allowed_in": "Raman", "gruneisen_parameter": 0.68, "slope_cm-1_per_GPa": 6.3, "kinetic_energy_and_motion": "O 62%, B 31%; stretches B–O"}, {"frequency_cm-1": 1004, "symmetry": "B3g", "allowed_in": "Raman", "gruneisen_parameter": 0.58, "slope_cm-1_per_GPa": 5.3, "kinetic_energy_and_motion": "O 66%, B 19%, Si 16%; stretches B–O"}, {"frequency_cm-1": 1010, "symmetry": "Ag", "allowed_in": "Raman", "gruneisen_parameter": 0.58, "slope_cm-1_per_GPa": 5.4, "kinetic_energy_and_motion": "O 58%, Si 28%"}, {"frequency_cm-1": 1013, "symmetry": "B2u", "allowed_in": "infrared", "gruneisen_parameter": 0.59, "slope_cm-1_per_GPa": 5.5, "kinetic_energy_and_motion": "O 63%, B 27%; stretches B–O"}, {"frequency_cm-1": 1015, "symmetry": "Au", "allowed_in": "neither Raman nor infrared", "gruneisen_parameter": 0.61, "slope_cm-1_per_GPa": 5.7, "kinetic_energy_and_motion": "O 69%, B 21%; stretches B–O"}, {"frequency_cm-1": 1028, "symmetry": "B2g", "allowed_in": "Raman", "gruneisen_parameter": 0.47, "slope_cm-1_per_GPa": 4.5, "kinetic_energy_and_motion": "O 40%, B 38%, Si 22%"}, {"frequency_cm-1": 1029, "symmetry": "B1u", "allowed_in": "infrared", "gruneisen_parameter": 0.65, "slope_cm-1_per_GPa": 6.1, "kinetic_energy_and_motion": "B 68%, O 21%; stretches B–O"}, {"frequency_cm-1": 1041, "symmetry": "B3u", "allowed_in": "infrared", "gruneisen_parameter": 0.49, "slope_cm-1_per_GPa": 4.7, "kinetic_energy_and_motion": "O 44%, B 35%, Si 21%"}, {"frequency_cm-1": 1045, "symmetry": "B1g", "allowed_in": "Raman", "gruneisen_parameter": 0.33, "slope_cm-1_per_GPa": 3.1, "kinetic_energy_and_motion": "O 94%"}, {"frequency_cm-1": 1082, "symmetry": "B2g", "allowed_in": "Raman", "gruneisen_parameter": 0.43, "slope_cm-1_per_GPa": 4.3, "kinetic_energy_and_motion": "O 59%, Si 23%, B 19%"}, {"frequency_cm-1": 1085, "symmetry": "B1u", "allowed_in": "infrared", "gruneisen_parameter": 0.52, "slope_cm-1_per_GPa": 5.2, "kinetic_energy_and_motion": "O 55%, B 39%; stretches B–O"}, {"frequency_cm-1": 1099, "symmetry": "Au", "allowed_in": "neither Raman nor infrared", "gruneisen_parameter": 0.28, "slope_cm-1_per_GPa": 2.8, "kinetic_energy_and_motion": "O 75%"}, {"frequency_cm-1": 1103, "symmetry": "B2u", "allowed_in": "infrared", "gruneisen_parameter": 0.35, "slope_cm-1_per_GPa": 3.5, "kinetic_energy_and_motion": "O 75%, Si 15%"}, {"frequency_cm-1": 1111, "symmetry": "Ag", "allowed_in": "Raman", "gruneisen_parameter": 0.53, "slope_cm-1_per_GPa": 5.4, "kinetic_energy_and_motion": "O 54%, B 39%; stretches B–O"}, {"frequency_cm-1": 1115, "symmetry": "B3g", "allowed_in": "Raman", "gruneisen_parameter": 0.27, "slope_cm-1_per_GPa": 2.7, "kinetic_energy_and_motion": "O 73%"}, {"frequency_cm-1": 1116, "symmetry": "B3u", "allowed_in": "infrared", "gruneisen_parameter": 0.57, "slope_cm-1_per_GPa": 5.9, "kinetic_energy_and_motion": "O 49%, B 47%; stretches B–O"}, {"frequency_cm-1": 1121, "symmetry": "Au", "allowed_in": "neither Raman nor infrared", "gruneisen_parameter": 0.29, "slope_cm-1_per_GPa": 3.0, "kinetic_energy_and_motion": "O 69%, Si 17%"}, {"frequency_cm-1": 1124, "symmetry": "B1u", "allowed_in": "infrared", "gruneisen_parameter": 0.49, "slope_cm-1_per_GPa": 5.0, "kinetic_energy_and_motion": "O 63%, Si 20%, B 16%"}, {"frequency_cm-1": 1127, "symmetry": "B3u", "allowed_in": "infrared", "gruneisen_parameter": 0.48, "slope_cm-1_per_GPa": 4.9, "kinetic_energy_and_motion": "O 57%, B 30%; stretches B–O"}, {"frequency_cm-1": 1128, "symmetry": "B3g", "allowed_in": "Raman", "gruneisen_parameter": 0.31, "slope_cm-1_per_GPa": 3.2, "kinetic_energy_and_motion": "O 70%, Si 18%"}, {"frequency_cm-1": 1135, "symmetry": "B2u", "allowed_in": "infrared", "gruneisen_parameter": 0.27, "slope_cm-1_per_GPa": 2.8, "kinetic_energy_and_motion": "O 67%, B 19%"}, {"frequency_cm-1": 1154, "symmetry": "B1g", "allowed_in": "Raman", "gruneisen_parameter": 0.24, "slope_cm-1_per_GPa": 2.6, "kinetic_energy_and_motion": "O 67%, Si 17%, B 15%"}, {"frequency_cm-1": 1177, "symmetry": "B2g", "allowed_in": "Raman", "gruneisen_parameter": 0.53, "slope_cm-1_per_GPa": 5.7, "kinetic_energy_and_motion": "O 51%, B 40%; stretches B–O"}], "bulk_modulus_GPa": 109, "percent_change_of_axes_for_1_percent_of_volume": {"a": 0.5, "b": 0.23, "c": 0.28}}, "measured": ["The measured highest Raman-active phonon that isn't an LO mode is 1175 cm⁻¹, by Raman scattering, on a natural single crystal (Huong et al., Gems & Gemology, 2017).", "A measured frequency includes anharmonicity, which a harmonic one leaves out, and a mode that the measurement doesn't see can lie higher.", "Measured: bulk modulus 113.6 GPa (danburite, single crystal, isothermal, K' fixed at 4, single-crystal X-ray diffraction).", "Measured: bulk modulus 113.6 GPa (danburite, single crystal, 298 K, pressure derivative fixed at 4, single-crystal X-ray diffraction)."], "ground_state": {"method": "r²SCAN", "program": "dft", "energy_above_hull_meV_per_atom": 0, "magnetic_order": "none"}, "notes_on_the_results": {"notes": ["A separate calculation of its harmonic spectrum, by frozen waves, found no imaginary mode at its own wavevectors."]}, "run_times": {"this_property": ["r²SCAN relaxation in a fixed cell, 6 runs (52 atoms, 96 k-points): from 29 s (2 steps) to 64 s (6 steps) on 16 vCPUs (AMD EPYC), summing to 4.7 min.", "r²SCAN DFPT Γ-point phonons with their ground state, 3 runs (52 atoms, 3×3×3 k-mesh): 1.8 to 3.4 min each on 16 vCPUs, summing to 7.4 min.", "Together these used 3.2 vCPU-hours."]}}